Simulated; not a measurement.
{"formula": "BaFe4InO7", "space_group": "P2_1", "property": "band gap", "method": {"name": "HSE06, without phonons or spin–orbit coupling", "program": "dft", "known_error": "In our tests on 44 magnetic insulators of 3d metals, HSE06 missed the measured gap, mostly an edge of absorption, by 0.7 eV on average, and was usually too wide."}, "notes": ["Those differ slightly, which adds to the error of any difference between the runs, and can by itself fail a check.", "The least direct gap is taken within one spin.", "HSE06 with spin–orbit coupling isn't set up here for magnets.", "Spin–orbit coupling, which is left out, may change this gap.", "The remaining notes are on the crystal's structure and ground state.", "r²SCAN+U can choose the wrong magnetic order, or give one to a crystal that really has none.", "With a U, an order of the d orbitals can distort a crystal far more than it really does."], "caution": "The crystal's structure or ground state is in some doubt; see the notes after the results.", "values": {"band_gap_eV": 1.56, "gap_type": "between opposite spins", "valence_top_at": "Γ", "conduction_bottom_at": "Γ", "least_direct_gap_eV": 1.6, "least_direct_gap_at": "Γ", "band_gap_with_spin_orbit_eV": null, "sizes_of_the_largest_moments_within_atomic_spheres_μB": {"Fe": 3.75, "O": 0.2}}, "structure": {"cell": {"a": 6.211, "b": 8.991, "c": 6.247, "beta": 90.75}, "sites": [["Ba", "2a", 0.2363, 0, 0.271], ["Fe", "2a", 0.0023, 0.8733, 0.758], ["Fe", "2a", 0.2441, 0.6266, 0.9932], ["Fe", "2a", 0.2646, 0.6269, 0.5052], ["Fe", "2a", 0.4774, 0.8704, 0.7836], ["In", "2a", 0.2495, 0.2472, 0.7424], ["O", "2a", 0.0285, 0.7572, 0.4761], ["O", "2a", 0.0565, 0.2245, 0.0253], ["O", "2a", 0.2264, 0.4961, 0.7418], ["O", "2a", 0.2456, 0.0065, 0.7157], ["O", "2a", 0.2622, 0.5044, 0.2616], ["O", "2a", 0.4615, 0.7773, 0.0614], ["O", "2a", 0.4673, 0.2286, 0.466]], "relaxed_in": "r²SCAN+U (U = 2.5 eV on Fe)", "starting_structure": "a calculated one from the Materials Cloud three-dimensional crystals database, as copied in the data set Massive Atomic Diversity"}, "ground_state": {"method": "r²SCAN+U", "program": "dft", "energy_above_hull_meV_per_atom": 41, "band_gap_eV": 1.08, "magnetic_order": "ferrimagnetic"}, "notes_on_the_results": {"notes": ["The valence top is in the minority spin, and the conduction bottom in the other.", "The remaining notes are on the crystal's structure and ground state.", "The crystal's relaxation began in space group F-43m with 13 atoms in the primitive cell, and didn't keep that symmetry.", "The lowest calculated mixture of competing phases rests on the fitted energy of Fe, with which that metal's compounds are usually off by 0.1 eV for each of its atoms, and seldom by over 0.3. Alloys and other metal-rich compounds of Fe are left out in r²SCAN+U, and one of them might lower the mixture."]}, "run_times": {"this_property": ["HSE06 single point with band energies (26 atoms, 24 k-points, bands at 5 k-points, spin-polarised): 3.4 min on 16 vCPUs (AMD EPYC).", "PBEsol+U single point, 2 runs (26 atoms, 8 k-points, spin-polarised): 22 to 26 s each on 4 vCPUs (AMD EPYC).", "PBEsol+U search for the lowest filling of the orbitals (26 atoms, 8 k-points, spin-polarised, light settings): 4.1 min on 4 vCPUs (AMD EPYC).", "HSE06 single point with band energies (26 atoms, 24 k-points, bands at 5 k-points, spin-polarised): 16 min on 16 vCPUs (AMD EPYC).", "Together these used 5.4 vCPU-hours."]}}